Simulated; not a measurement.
{"material": "Ni₂Al₃ with Pd on 3 of 8 Ni sites", "family": "alloyed compounds of solder joints and wire bonds", "design": {"compound": "Ni2Al3", "pad_additive": "Pd", "pad_percent": 40, "solder_additive": "none", "solder_percent": 20}, "formula": "Ni5Pd3Al12", "started_from": "a structure of the plain compound from a list of calculated crystals, which a learned potential may have relaxed", "space_group_of_that_start": "P-3m1", "method": "r²SCAN, at 0 K, with the cell and atoms relaxed and without spin–orbit coupling", "check_against_measurements": {"summary": "For plain compounds the change of volume passed its check against diffraction, where differences between two missed by 1.6 percentage points (root mean square, 106 crystals), or 2.1 for those of Fe and Co (19). So did an additive's effect on it in alloys without Fe or Co, missing by 0.8 in 10 series. The heat was compared with calorimetry on 52 crystals, and on 11 additions, whose effects it missed by 3.7 kJ for each mole of atoms, against a bar of 2.5, and the energy above rivals is unchecked.", "properties": {"change of volume": {"bar": "missed, with an error in an additive's effect of 1.01 percentage points in alloys with Fe or Co, the only ones that missed, against a bar of 1 and 1.7 for predicting no change", "least_change_taken_as_resolved": "2.2 percentage points"}, "heat of reaction": {"bar": "missed, with an error in a change of 11 kJ for each mole of atoms, against a bar of 8 and 27 for predicting no change", "least_change_taken_as_resolved": "11.1 kJ/mol of atoms"}}}, "warnings": "The compound is in the lowest of the ordered structures that were tried, which isn't always the one that is known, and it may form only when hot or under pressure. Most measured compounds of Cu, Ni, Fe and Co give out more heat than is calculated, so a positive heat needn't mean that one doesn't form. The rivals are the elements and a list of binary compounds, calculated in the same way, with no solid solutions or ternary compounds. Phonons aren't tested.", "volume_change_on_forming_from_the_solid_elements_percent": 0.12, "heat_of_formation_kJ_per_mole_of_atoms": -66.64, "energy_above_its_rivals_kJ_per_mole_of_atoms": 1.32, "rivals_lowest_mixture_by_shares_of_the_atoms": {"Ni2Al3": 0.625, "Pd2Al3": 0.375}, "largest_move_of_an_atom_on_relaxing_angstrom": 0.1, "largest_strain_of_the_cells_shape_percent": 0.4, "passes_the_test_of_stability": true, "test_of_stability": "On relaxing, no atom moves by over 0.6 Å and the cell's shape strains by at most 12%. The crystal also lies at most 5 kJ for each mole of atoms above its rivals, or, if the compound without additives already lies above its own rivals, at most 5 kJ more than that.", "volume_cubic_angstrom_per_atom": 14.433, "density_g_per_cm3": 5.387, "structure_before_relaxing": {"cell_angstrom": [[6.4464, 0.0, 0.0], [-1.2487, 6.3243, 0.0], [-2.5988, -3.1621, 7.0894]], "symbols": ["Al", "Al", "Al", "Ni", "Ni", "Al", "Al", "Al", "Ni", "Pd", "Al", "Al", "Al", "Pd", "Ni", "Al", "Al", "Al", "Pd", "Ni"], "fractional_positions": [[0.0, 0.0, 0.0], [0.49035, 0.84299, 0.33333], [0.50965, 0.15701, 0.16667], [0.23981, 0.09353, 0.33333], [0.76019, 0.90647, 0.16667], [0.0, 0.0, 0.5], [0.49035, 0.84299, 0.83333], [0.50965, 0.15701, 0.66667], [0.23981, 0.09353, 0.83333], [0.76019, 0.90647, 0.66667], [0.5, 0.5, 0.0], [0.99035, 0.34299, 0.33333], [0.00965, 0.65701, 0.16667], [0.73981, 0.59353, 0.33333], [0.26019, 0.40647, 0.16667], [0.5, 0.5, 0.5], [0.99035, 0.34299, 0.83333], [0.00965, 0.65701, 0.66667], [0.73981, 0.59353, 0.83333], [0.26019, 0.40647, 0.66667]]}, "structure_after_relaxing": {"cell_angstrom": [[6.4605, 0.0035, 0.0133], [-1.248, 6.3122, 0.0019], [-2.5916, -3.1529, 7.07]], "symbols": ["Al", "Al", "Al", "Ni", "Ni", "Al", "Al", "Al", "Ni", "Pd", "Al", "Al", "Al", "Pd", "Ni", "Al", "Al", "Al", "Pd", "Ni"], "fractional_positions": [[0.00908, 0.00859, 0.00887], [0.4846, 0.84475, 0.3256], [0.50317, 0.15091, 0.16338], [0.23859, 0.09138, 0.3318], [0.75907, 0.90878, 0.16706], [0.00718, 0.00997, 0.4996], [0.48543, 0.84587, 0.83967], [0.49381, 0.15279, 0.66198], [0.24042, 0.09312, 0.83423], [0.75576, 0.91421, 0.66729], [0.48655, 0.5003, -0.00328], [0.99463, 0.33284, 0.33125], [0.02127, 0.66229, 0.17204], [0.74514, 0.58713, 0.33132], [0.26022, 0.40551, 0.16589], [0.48235, 0.49262, 0.49378], [1.00403, 0.34596, 0.83806], [0.02425, 0.6582, 0.66923], [0.74475, 0.58891, 0.83528], [0.25969, 0.40585, 0.66695]]}, "additives_sites": "One ordered arrangement, the lowest that the learned potential PET-MAD found on relaxing candidates. It also gave the starting volume.", "unused_percentage": "Where the design's additive is \"none\", nothing is added, and the percentage beside it has no effect.", "run_times": ["search of arrangements with the learned potential PET-MAD (20 atoms): 54 s on 16 vCPUs (AMD EPYC).", "r²SCAN relaxation of the cell, 2 runs (20 atoms): 597 to 664 s each on 16 vCPUs (Intel Xeon).", "r²SCAN bands in the DFT code (20 atoms): 92 s on 16 vCPUs (Intel Xeon)."]}